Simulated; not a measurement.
{"formula": "Ti4GeC3", "space_group": "P6_3/mmc", "property": "electric field gradients and quadrupole couplings", "method": {"name": "r²SCAN", "program": "dft", "known_error": "In our tests on 74 crystals, 83 quadrupole couplings of various elements lay typically 10% from the measured ones, and within 25% four times in five, though small ones can be far off."}, "notes": ["The gradients are for atoms at rest. Vzz is the tensor's principal value of largest size. A coupling is the size of eQVzz/h, for the isotope's tabulated quadrupole moment Q (Stone, IAEA, INDC(NDS)-0833, 2021). A site's number counts its element's sites in the structure's order."], "caution": "Some of these results are doubtful; see the notes after them.", "values": {"sites": {"Ti1": {"Vzz_1e21_V_per_m2": 1.79, "asymmetry": 0.0, "Vzz_axis": "along c", "isotope": "49Ti", "quadrupole_coupling_size_MHz": 10.7, "highest_NQR_line_MHz": 2.29}, "Ti2": {"Vzz_1e21_V_per_m2": 0.06, "asymmetry": 0.0, "Vzz_axis": "along c", "isotope": "49Ti", "quadrupole_coupling_size_MHz": 0.382, "highest_NQR_line_MHz": 0.082}, "Ge": {"Vzz_1e21_V_per_m2": -21.1, "asymmetry": 0.0, "isotope": "73Ge", "quadrupole_coupling_size_MHz": 100, "highest_NQR_line_MHz": 16.7}, "C1": {"Vzz_1e21_V_per_m2": 0.46, "asymmetry": 0.0}, "C2": {"Vzz_1e21_V_per_m2": 0.39, "asymmetry": 0.0}}}, "structure": {"cell": {"a": 3.088, "c": 22.748}, "sites": [["Ti", "4e", 0, 0, 0.1583], ["Ti", "4f", "1/3", "2/3", 0.0527], ["Ge", "2c", "1/3", "2/3", 0.25], ["C", "2a", 0, 0, 0], ["C", "4f", "1/3", "2/3", 0.6114]], "relaxed_in": "r²SCAN", "starting_structure": "a calculated one from the Materials Cloud three-dimensional crystals database, as copied in the data set Massive Atomic Diversity"}, "ground_state": {"method": "r²SCAN", "program": "dft", "energy_above_hull_meV_per_atom": 0, "magnetic_order": "none"}, "notes_on_the_results": {"notes": ["At Ti2, a coarser mesh of k-points changes the gradient by 10%.", "At Ge, C1 and C2, a coarser mesh of k-points may change the gradient by up to a quarter, or by 0.04 × 10²¹ V/m² where it is small."]}, "run_times": {"this_property": ["r²SCAN single point with electric field gradients (16 atoms, 1,323 k-points): 7 s on 16 vCPUs (AMD EPYC).", "r²SCAN single point with electric field gradients (16 atoms, 768 k-points): 18 s on 4 vCPUs (AMD EPYC).", "Together these used 3.1 vCPU-minutes."]}}